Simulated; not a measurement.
{"formula": "Sr3GaP3", "space_group": "Pnma", "property": "effective masses", "method": {"name": "r²SCAN+rVV10 without spin–orbit coupling or phonons, as the bare bands' conductivity masses, averaged over each edge's carriers at 300 K", "program": "The DFT code and BoltzTraP2 26.3.1", "known_error": "In our tests against HSE06 with spin–orbit coupling, r²SCAN's mean masses were 8% off for the electrons of 12 semiconductors and 13% off for the holes of nine, which were mostly too light."}, "notes": ["A carrier's mass is the harmonic mean over directions.", "The distance to the next band is the least at one k-point, among the states within 0.1 eV of the edge."], "caution": "The crystal's structure or ground state is in some doubt; see the notes after the results.", "values": {"electron_mass_mₑ": 0.38, "electron_masses_by_direction_mₑ": {"along b": 0.16, "along a": 0.96, "along c": 1.9}, "electron_density_of_states_mass_mₑ": 0.66, "effective_density_of_conduction_states_at_300_K_per_cm3": 1.3e+19, "conduction_bottom_at": "Γ", "distance_to_the_next_conduction_band_eV": 0.02, "hole_mass_mₑ": 0.58, "hole_masses_by_direction_mₑ": {"along b": 0.25, "along c": 1.5, "along a": 2.3}, "hole_density_of_states_mass_mₑ": 0.85, "effective_density_of_valence_states_at_300_K_per_cm3": 2e+19, "valence_top_at": "Γ", "distance_to_the_next_valence_band_eV": 0.04}, "structure": {"cell": {"a": 12.736, "b": 4.252, "c": 13.449}, "sites": [["Sr", "4c", 0.0787, 0.25, 0.1055], ["Sr", "4c", 0.2776, 0.25, 0.2941], ["Sr", "4c", 0.3646, 0.25, -0.001], ["Ga", "4c", 0.0583, 0.25, 0.7044], ["P", "4c", 0.0391, 0.25, 0.3451], ["P", "4c", 0.0897, 0.25, 0.8808], ["P", "4c", 0.2317, 0.25, 0.6267]], "relaxed_in": "r²SCAN+rVV10", "starting_structure": "a guess, made by putting other elements into another crystal's structure, and relaxing or resizing it with learned potentials"}, "ground_state": {"method": "r²SCAN+rVV10", "program": "dft", "energy_above_hull_meV_per_atom": 24, "magnetic_order": "none"}, "notes_on_the_results": {"notes": ["The remaining notes are on the crystal's structure and ground state.", "The crystal lies 24 meV per atom above another structure of this formula, a measured one (COD 1540505) in space group Cmce.", "At its size, the gap in r²SCAN+rVV10 is typically 20 to 40% too narrow, by our tests, and can be under half the real one."]}, "run_times": {"this_property": ["r²SCAN+rVV10 single point with band energies, 6 runs (28 atoms, 32 k-points): from 15 s (bands at 24 k-points) to 65 s (bands at 320 k-points) on 16 vCPUs (AMD EPYC), summing to 4.3 min.", "BoltzTraP2, band interpolation and Boltzmann transport (28 atoms, 11 bands, 452 irreducible k-points): 8 s on 4 vCPUs (AMD EPYC).", "Together these used 70 vCPU-minutes."]}}